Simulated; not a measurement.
{"formula": "LaZnSbO", "space_group": "R-3m", "property": "elastic stiffness", "method": {"name": "r²SCAN, from the stresses under strains of about 1% with the atoms relaxed, at 0 K", "program": "dft", "known_error": "In our tests of r²SCAN on semiconductors and insulators without moments, the bulk modulus was typically 6% from the measured one (167 crystals), and the shear modulus 4%, mostly too high (57). The strained cells have tetrahedra with Blöchl's correction."}, "notes": ["The constants are the independent ones, in Voigt's notation, with x along a and y in the plane of a and b.", "The first three moduli are a polycrystal's, as Hill's means of Reuss's and Voigt's bounds, and they give the sound speeds and the Debye temperature. The hydrostatic bulk modulus is a single crystal's, in the limit of zero pressure. The minimum conductivity is Cahill's estimate of what vibrations alone would carry in the same solid fully disordered, at high temperature, and isn't the crystal's.", "An elastically stable crystal can still have unstable vibrations.", "The values leave out spin–orbit coupling.", "The remaining notes are on the crystal's structure and ground state.", "With spin–orbit coupling a gap in r²SCAN is usually too narrow, so it needn't be nearer the real one than the gap without."], "caution": "Some of these results are doubtful; see the notes after them.", "values": {"bulk_modulus_GPa": 71.0, "shear_modulus_GPa": 20.1, "young_modulus_GPa": 55.1, "poisson_ratio": 0.37, "elastically_stable": true, "elastic_constants_GPa": {"C11": 124, "C12": 42.4, "C13": 42.4, "C33": 136, "C44": 6.0, "C14": 0.6}, "density_g_per_cm3": 6.42, "hydrostatic_bulk_modulus_GPa": 70.9, "bulk_modulus_bounds_GPa": [70.9, 71.1], "shear_modulus_bounds_GPa": [12.4, 27.8], "universal_anisotropy_index": 6.2, "bulk_over_shear_modulus": 3.53, "young_moduli_along_x_y_z_GPa": [103, 103, 115], "linear_compressibilities_along_x_y_z_per_TPa": [4.91, 4.91, 4.28], "longitudinal_sound_speed_km_per_s": 3.9, "transverse_sound_speed_km_per_s": 1.77, "mean_sound_speed_km_per_s": 1.99, "debye_temperature_K": 212, "minimum_lattice_thermal_conductivity_W_per_m_K": 0.53}, "structure": {"cell": {"a": 4.271, "c": 33.594}, "sites": [["La", "6c", 0, 0, 0.1233], ["Zn", "6c", 0, 0, 0.3051], ["Sb", "6c", 0, 0, 0.388], ["O", "6c", 0, 0, 0.1921]], "relaxed_in": "r²SCAN", "starting_structure": "a guess, made by putting other elements into a structure that a learned potential had relaxed, and scaling its cell"}, "ground_state": {"method": "r²SCAN", "program": "dft", "energy_above_hull_meV_per_atom": 79, "magnetic_order": "none"}, "notes_on_the_results": {"notes": ["The crystal is so anisotropic that its polycrystal's shear modulus, and what follows from that, is only a rough guide.", "The remaining notes are on the crystal's structure and ground state.", "The crystal lies 79 meV per atom above another structure of this formula, one from the Materials Project in space group P4/nmm.", "In r²SCAN, a gap as narrow as this crystal's is often half the real one, or less."]}, "run_times": {"this_property": ["r²SCAN relaxation in a fixed cell for the elastic constants, 5 runs (8 atoms, 16×16×16 k-mesh): from 78 s (4 steps) to 3.3 min (5 steps) on 16 vCPUs, summing to 9.2 min.", "r²SCAN single point for the elastic constants (8 atoms, 16×16×16 k-mesh): 29 s on 16 vCPUs (Intel Xeon).", "Together these used 2.6 vCPU-hours."]}}